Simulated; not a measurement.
{"formula": "C13H14BrCuN3O6", "space_group": "P-1", "property": "Bader charges", "method": {"name": "r²SCAN+rVV10, with Bader's analysis of the density", "program": "our DFT code", "known_error": "In our tests on over 100 crystals, our DFT code's and VASP's mean charges of an element differed by 0.01 e in the median, and by about 0.3 e at most, in perchlorates, where our DFT code's match a calculation with all the electrons."}, "notes": ["Sites are numbered by element in the order of the structure's list, and are given only where an element's atoms differ by 0.05 e or more.", "A Bader charge is not an oxidation state: in a salt it's usually smaller, and in an alloy it also counts how the atoms share the space.", "Our own script averages the atoms' charges, and gives any maximum of the density on a bond between two like atoms of a non-metal or metalloid to those atoms.", "The remaining notes are on the crystal's structure and ground state.", "Without a U, the gap in r²SCAN+rVV10 of a compound with moments on an open d shell can be several times too narrow.", "r²SCAN+rVV10 can choose the wrong magnetic order, or give one to a crystal that really has none."], "caution": "The crystal's structure or ground state is in some doubt; see the notes after the results.", "values": {"mean_charges_e": {"N": -0.57, "H": 0.25, "Cu": 1.16, "C": 0.2, "O": -0.91, "Br": -0.09}, "charges_of_unlike_sites_e": {"N1": 0.89, "N2": -1.33, "N3": -1.27, "H1": 0.09, "H2": 0.08, "H3": 0.12, "H4": 0.09, "H5": 0.12, "H6": 0.13, "H7": 0.11, "H8": 0.63, "H9": 0.08, "H10": 0.64, "H11": 0.62, "H12": 0.07, "H13": 0.09, "H14": 0.65, "C1": 0.0, "C2": -0.03, "C3": -0.01, "C4": 0.52, "C5": 0.33, "C6": 0.51, "C7": 0.65, "C8": -0.01, "C9": 0.02, "C10": 0.72, "C11": -0.01, "C12": -0.11, "C13": -0.02, "O1": -0.59, "O2": -0.56, "O3": -0.6, "O4": -1.24, "O5": -1.25, "O6": -1.2}, "mean_basin_volumes_Å3": {"N": 10.3, "H": 4.8, "Cu": 11.1, "C": 9.7, "O": 16.1, "Br": 35.1}}, "structure": {"cell": {"a": 7.538, "b": 8.911, "c": 11.851, "alpha": 107.26, "beta": 103.65, "gamma": 91.65}, "sites": [["N", "2i", 0.0283, 0.3647, 0.3119], ["N", "2i", 0.1757, 0.9289, 0.2455], ["N", "2i", 0.2194, 0.9465, 0.4726], ["H", "2i", -0.0088, 0.7722, 0.4071], ["H", "2i", 0.0532, 0.8354, 0.9404], ["H", "2i", 0.0849, 0.4134, 0.8256], ["H", "2i", 0.1134, 0.3939, 0.0377], ["H", "2i", 0.2022, 0.6995, 0.3968], ["H", "2i", 0.1982, 0.8711, 0.6166], ["H", "2i", 0.2376, 0.0412, 0.1283], ["H", "2i", 0.2327, 0.5536, 0.5838], ["H", "2i", 0.3083, -0.001, 0.8197], ["H", "2i", 0.3139, 0.2781, 0.2874], ["H", "2i", 0.3757, 0.4473, 0.54], ["H", "2i", 0.3721, 0.5493, 0.0425], ["H", "2i", 0.4089, 0.5408, 0.2529], ["H", "2i", 0.4872, 0.6937, 0.623], ["Cu", "2i", 0.3016, 0.092, 0.4], ["C", "2i", 0.0174, 0.315, 0.8411], ["C", "2i", 0.0322, 0.3038, 0.9571], ["C", "2i", 0.06, 0.8247, 0.0297], ["C", "2i", 0.09, 0.8035, 0.259], ["C", "2i", 0.1212, 0.7975, 0.3869], ["C", "2i", 0.1621, 0.9392, 0.1333], ["C", "2i", 0.2508, 0.9658, 0.5882], ["C", "2i", 0.3494, 0.102, 0.6835], ["C", "2i", 0.3701, 0.1003, 0.8046], ["C", "2i", 0.4278, 0.2347, 0.661], ["C", "2i", 0.4511, 0.6457, 0.1194], ["C", "2i", 0.4684, 0.2245, 0.901], ["C", "2i", 0.4722, 0.6405, 0.2367], ["O", "2i", 0.0364, 0.2594, 0.3628], ["O", "2i", 0.0889, 0.5398, 0.6776], ["O", "2i", 0.1383, 0.3743, 0.2482], ["O", "2i", 0.3305, 0.5494, 0.5412], ["O", "2i", 0.4152, 0.2206, 0.3194], ["O", "2i", 0.4138, 0.2466, 0.5522], ["Br", "2i", 0.4971, 0.2236, 0.0644]], "relaxed_in": "r²SCAN+rVV10", "starting_structure": "a measured one from the Crystallography Open Database"}, "ground_state": {"method": "r²SCAN+rVV10", "program": "our DFT code", "energy_above_hull_meV_per_atom": 336, "magnetic_order": "ferromagnetic", "kind_of_order_is_decided_in_this_method": false}, "notes_on_the_results": {"notes": ["The remaining notes are on the crystal's structure and ground state.", "Its volume ends 7% smaller than in the measured structure from which it began. The calculation leaves out thermal and zero-point expansion.", "The magnetic order is undecided, since the lowest states are too close to rank with confidence."]}, "run_times": {"this_property": ["Our DFT code, r²SCAN+rVV10 single point with Bader charges (76 atoms, 60 k-points, spin-polarised): 3.5 min on 16 vCPUs (Intel Xeon)."]}}